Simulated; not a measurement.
{"formula": "Cu2Ga2TeS3", "space_group": "C2", "property": "point defect", "of": {"defect": "V on Cu's site"}, "method": {"name": "DD-RSH-CAM supercell at one k-point, with the atoms held where r²SCAN left them after a search in PBEsol, and corrected for its size", "program": "VASP 6.6.1, with our DFT code for the band gap and the permittivities, and pydefect 0.10.1 for the correction", "known_error": "Only four levels of V to Ni in semiconductors were checked, which were 0.5 eV from measured ones on average and up to 1.2."}, "notes": ["Charges from +4 to −2 were calculated, in a supercell of 48 atoms whose images lie 10.3 Å apart. There, at one mean-value k-point, away from Γ, VASP relaxed 42 defect structures with PBEsol, and then, with r²SCAN, the best at each charge that the defect held. A relaxation stops, often at its first step in the second functional, once it is predicted to gain under 4 meV more in the first or 8 meV in the second, and that gain is counted. One that runs out of steps may have up to 50 meV left. The size correction (after Kumagai and Oba) uses a static permittivity of 10.7 to 11.6 by axis.", "Where V has a partly filled d or f shell, its levels are less sure, since its structures and spins come from semilocal functionals, and a hybrid too can misplace such a shell.", "Only the nearest neighbours are listed, so longer bonds may be left out.", "The remaining notes are on the crystal's structure and ground state.", "r²SCAN puts Cu's and Ag's filled d levels too high, so such a compound's gap is typically 0.6 to 1.1 eV too narrow, and can close."], "caution": "Some of these results are doubtful; see the notes after them.", "values": {"host_band_gap_eV": 2.23}, "structure": {"cell": {"a": 12.141, "b": 5.484, "c": 5.513, "beta": 116.31}, "sites": [["Cu", "4c", 0.1382, 0, 0.8629], ["Ga", "4c", 0.1301, 0.5417, 0.3961], ["Te", "2a", 0, 0.2593, 0], ["S", "2b", 0, 0.78, 0.5], ["S", "4c", 0.25, 0.2769, 0.746]], "relaxed_in": "r²SCAN", "starting_structure": "a calculated one from the Open Quantum Materials Database"}, "ground_state": {"method": "r²SCAN", "program": "our DFT code", "energy_above_hull_meV_per_atom": 42, "magnetic_order": "none"}, "notes_on_the_results": {"notes": ["VASP then ran DD-RSH-CAM on six of the defect's structures and on the perfect cell, with the atoms held. Those are the states that were stable in r²SCAN or might become so, with any other spin that lay lowest in PBEsol but that neither of the two could hold, and the hybrid hasn't tested any other charge. The valence-band top is the perfect cell's highest level, moved by r²SCAN's step from its k-point to the true top, and the gap of 2.2 eV is DD-RSH-CAM's by our DFT code. These values leave out spin–orbit coupling, which narrows the ground state's gap by 0.02 eV. DD-RSH-CAM's share of exact exchange falls from 100% at short range to 12% at long range, which is the inverse of the crystal's electronic permittivity, and is half way between at 0.4 Å. In our tests DD-RSH-CAM gives Cu₂O its measured gap, but makes those of CuCl, CuBr and CuI 0.5 to 0.8 eV too wide.", "A charge of +4 isn't counted, since its last carriers may belong to the host, and stay near the defect only in so small a cell. But it may be a real state of the defect.", "As the Fermi level rises through the gap, the defect's charge seems to go from +4 to +1, then −1. (+4/+1) isn't settled: at a charge of +3, a further electron may well be held like the one before it, but this method can't show by how much. Whatever that state's energy, the charges +4 and +2 cross 0.66 eV above the valence-band top and 1.58 eV below the conduction-band bottom. The charge of +1 may not be stable at all, since the state at a charge of +3 may lie lower. (+1/−1) isn't settled, and came out 1.75 eV above the valence-band top and 0.48 eV below the conduction-band bottom. It takes more than one electron at once (negative U), and there the charge 0 lies 0.46 eV higher.", "Counting from the valence-band top, the study from r²SCAN's energies, in HSE06's gap of 1.8 eV, has (+2/+1) at 0.27 eV; (+1/−1) at 1.44 eV. That puts (+2/+1) 1.50 eV and (+1/−1) 0.33 eV below HSE06's conduction-band bottom.", "At a charge of +4, with two unpaired electrons and 90% of the atoms' spin on one V and two Cu, it has 3 S at 2.33 Å and 1 Te at 2.60 Å, where Cu had 3 S at 2.31 Å and 1 Te at 2.56 Å. At a charge of +1, with three unpaired electrons and 94% of the atoms' spin on one V, it has 3 S at 2.39 to 2.45 Å and 1 Te at 2.74 Å, where Cu had 3 S at 2.31 Å and 1 Te at 2.56 Å, and lies 0.3 Å off the site. At a charge of −1, with three unpaired electrons and 93% of the atoms' spin on one V, it has 3 S at 2.39 to 2.51 Å, 1 Ga at 2.58 Å and 1 Te at 2.76 Å, where Cu had 3 S at 2.31 Å and 1 Te at 2.56 Å, and lies 0.4 Å off the site, and one Ga atom has moved 0.8 Å towards the defect's site.", "These further numbers aren't settled. By DD-RSH-CAM's own states, at +4, +2, +1, 0, −1 and −2, (+4/+1) lies 0.34 eV above the valence-band top."]}, "run_times": {"this_property": ["Our DFT code, r²SCAN DFPT permittivity and Born charges with their ground state (8 atoms, 128 k-points, 432-point k-mesh for the density and further k-points of its own for the field's response): 2.0 min on 16 vCPUs (AMD EPYC).", "Our DFT code, RPA@r²SCAN dielectric matrix at one q-point with its ground state (8 atoms, 4 k-points, 686 empty bands, 150 eV screening cutoff): 11 s on 16 vCPUs (AMD EPYC).", "Our DFT code, DD-RSH-CAM single point (8 atoms, 5×5×5 k-mesh): 2.2 min on 16 vCPUs (AMD EPYC).", "Our DFT code, DD-RSH-CAM's screened stand-in single point with band energies (8 atoms, 5×5×5 k-mesh, bands at 3 k-points): 2.5 min on 16 vCPUs (AMD EPYC).", "Our DFT code, r²SCAN single point (8 atoms, 60 k-points): 8 s on 4 vCPUs (AMD EPYC).", "Our DFT code, HSE06 single point with band energies (8 atoms, 5×5×5 k-mesh, bands at 3 k-points): 2.5 min on 16 vCPUs (AMD EPYC).", "Our DFT code, r²SCAN single point with band energies (8 atoms, 128 k-points, bands at 4 k-points): 13 s on 4 vCPUs (AMD EPYC).", "Our DFT code, r²SCAN DFPT Γ-point phonons, permittivity and Born charges with their ground state (8 atoms, 128 k-points, 432-point k-mesh for the density and further k-points of its own for the field's response): 2.4 min on 16 vCPUs (AMD EPYC).", "pydefect, finite-size charge corrections, 47 runs: 2 to 3 s each on 4 vCPUs (AMD EPYC), summing to 1.8 min.", "Its runs, timed or not, include those on the perfect crystal, and the semilocal search for the defect's structures."]}}